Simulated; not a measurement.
{"formula": "CeWO4Cl", "space_group": "Pc", "property": "formation and cohesive energy", "units": {"formation energy": "eV per atom", "cohesive energy": "eV per atom"}, "notes": ["These energies are for 0 K, without zero-point motion, and without spin–orbit coupling unless their method names it.", "The starting structure is a measured one from the Crystallography Open Database, with 56 atoms in the primitive cell.", "Each ground state has the lowest of a few collinear magnetic orders, which needn't be the real crystal's.", "A method without structure_from relaxed the crystal itself. Its time sums all of its runs on this crystal, with any search of magnetic orders. A method with structure_from starts from that ground state, whose runs its time leaves out, and so does one with relaxed_again_from, which then relaxes the crystal by its own method. Runs on elements and free atoms, which many crystals share, are mostly left out too. Machines differ, so like runs' times can differ severalfold. K-points are counted before symmetry."], "notes_on_several_methods": [{"methods": ["LDA", "PBEsol", "PBE+D3"], "note": "The ground state's runs didn't search the filling of the open d or f shell, so a state of lower energy, perhaps with a gap, may have been missed."}], "calculated": {"the local density approximation": [{"method": "LDA", "program": "our DFT code", "notes": ["Its PAW files were made for PBE, and in tests two programs' LDA formation energies typically differed by 0.01 eV per atom, and by 0.02 in oxides."], "values": {"formation energy": -2.828}, "magnetic_order": "ferromagnetic, undecided", "vCPU_hours": 1088, "longest_run": "Our DFT code, LDA single point, with its SCF unconverged (112 atoms, 60 k-points, spin-polarised): 9.4 h on 32 vCPUs (Intel Xeon)"}], "GGAs": [{"method": "BLYP", "program": "our DFT code", "values": {"formation energy": -2.743}, "magnetic_order": "ferrimagnetic, undecided", "vCPU_hours": 4328, "longest_run": "Our DFT code, BLYP single point with band energies (112 atoms, 24 k-points, bands at 45 k-points, spin-polarised): 13 h on 32 vCPUs (Intel Xeon)"}, {"method": "PBE", "program": "our DFT code", "values": {"formation energy": -2.571}, "magnetic_order": "ferromagnetic, undecided", "vCPU_hours": 668, "longest_run": "Our DFT code, PBE relaxation (56 atoms, 50 k-points, spin-polarised, 20 steps): 3.3 h on 32 vCPUs (Intel Xeon)"}, {"method": "PBEsol", "program": "our DFT code", "values": {"formation energy": -2.589}, "magnetic_order": "ferromagnetic, undecided", "vCPU_hours": 1499, "longest_run": "Our DFT code, PBEsol relaxation (112 atoms, 30 k-points, spin-polarised, 15 steps): 10 h on 32 vCPUs (AMD EPYC)"}, {"method": "revPBE", "program": "our DFT code", "values": {"formation energy": -2.446}, "magnetic_order": "ferromagnetic, undecided", "vCPU_hours": 1527, "longest_run": "Our DFT code, revPBE relaxation (112 atoms, 24 k-points, spin-polarised, 5 steps): 6.2 h on 32 vCPUs (AMD EPYC)"}, {"method": "RPBE", "program": "our DFT code", "values": {"formation energy": -2.452}, "magnetic_order": "ferrimagnetic, undecided", "vCPU_hours": 2603, "longest_run": "Our DFT code, RPBE single point (112 atoms, 24 k-points, spin-polarised): 15 h on 32 vCPUs (Intel Xeon)", "notes_on_the_results": {"notes": ["Its relaxed structure has space group P-1."]}}], "GGAs with dispersion forces": [{"method": "PBE+D3", "program": "our DFT code", "values": {"formation energy": -2.59}, "magnetic_order": "ferromagnetic, undecided", "vCPU_hours": 1658, "longest_run": "Our DFT code, PBE+D3 relaxation (56 atoms, 100 k-points, spin-polarised, 23 steps): 6.9 h on 32 vCPUs (AMD EPYC)"}, {"method": "revPBE+D3", "program": "our DFT code", "caution": "Some of these results are doubtful; see the notes after them.", "values": {"formation energy": -2.495}, "magnetic_order": "ferromagnetic, undecided", "vCPU_hours": 814, "longest_run": "Our DFT code, revPBE+D3 single point (112 atoms, 16 k-points, spin-polarised, light settings): 2.4 h on 32 vCPUs (AMD EPYC)", "notes_on_the_results": {"notes": ["D3's coefficients change steeply with this crystal's size, which may have given it a false cell, energy, modulus or magnetic order."]}}], "meta-GGAs": [{"method": "MS2", "program": "VASP 6.6.1", "values": {"formation energy": -2.643}, "magnetic_order": "ferromagnetic, undecided"}, {"method": "r²SCAN", "program": "our DFT code", "values": {"formation energy": -2.848, "cohesive energy": 6.36}, "magnetic_order": "antiferromagnetic", "vCPU_hours": 3662, "longest_run": "Our DFT code, r²SCAN relaxation (112 atoms, 18 k-points, spin-polarised, 14 steps): 16 h on 32 vCPUs (AMD EPYC)"}, {"method": "r²SCAN", "program": "VASP 6.6.1", "values": {"formation energy": -2.83, "cohesive energy": 6.33}, "magnetic_order": "ferromagnetic, undecided"}, {"method": "r²SCAN+D4", "program": "our DFT code", "values": {"formation energy": -2.885}, "magnetic_order": "ferrimagnetic, undecided", "vCPU_hours": 2304, "longest_run": "Our DFT code, r²SCAN+D4 relaxation (56 atoms, 50 k-points, spin-polarised, 20 steps): 5.1 h on 32 vCPUs (Intel Xeon)"}, {"method": "r²SCAN+rVV10", "program": "our DFT code", "values": {"formation energy": -2.88, "cohesive energy": 6.52}, "magnetic_order": "antiferromagnetic", "vCPU_hours": 6101, "longest_run": "Our DFT code, r²SCAN+rVV10 single point (112 atoms, 36 k-points, spin-polarised): 13 h on 32 vCPUs (Intel Xeon)"}, {"method": "r²SCAN+rVV10, corrected for spin–orbit coupling", "program": "our DFT code", "structure_from": "r²SCAN+rVV10", "spin_orbit_shift_from": {"formation energy": "r²SCAN+rVV10+SOC in our DFT code"}, "values": {"formation energy": -2.874}, "vCPU_hours": 642, "longest_run": "Our DFT code, r²SCAN+rVV10+SOC single point with band energies (112 atoms, 18 k-points, bands at 14 k-points): 13 h on 32 vCPUs (AMD EPYC)"}], "functionals with a Hubbard U": [{"method": "r²SCAN+U", "program": "our DFT code", "is_fitted_to_such_measurements": true, "notes": ["The reference energies of O₂, F₂, Cl₂ and each metal with a U, and most values of U, were fitted to measured formation enthalpies, which may have included this crystal's."], "values": {"formation energy": -2.82}, "magnetic_order": "ferrimagnetic, undecided", "vCPU_hours": 591, "longest_run": "Our DFT code, r²SCAN+U single point (112 atoms, 36 k-points, spin-polarised): 2.0 h on 32 vCPUs (AMD EPYC)", "notes_on_the_results": {"notes": ["The formation energy isn't corrected for the coupling, since this method fits the reference for elemental Ce and W to measurements."]}}], "hybrid functionals": [{"method": "B3LYP", "program": "Our DFT code and perhaps", "notes": ["Elemental Ce has several states of the f electrons in B3LYP, and we haven't checked that the lowest is found. So a formation energy is less sure than usual."], "values": {"formation energy": -2.884}, "magnetic_order": "ferromagnetic", "vCPU_hours": 3302, "longest_run": "Our DFT code, B3LYP relaxation, unfinished (56 atoms, 4 k-points, spin-polarised): 20 h on 16 vCPUs (Intel Xeon)", "notes_on_the_results": {"notes": ["Its formation energy is from double hcp Ce (space group P6_3/mmc, ferromagnetic in the lowest state that our search found in B3LYP; B3LYP puts this form 18 meV per atom lower than fcc Ce), bcc W (space group Im-3m), O₂ molecules and Cl₂ molecules."]}}, {"method": "HSE06", "program": "our DFT code", "notes": ["Elemental Ce has several states of the f electrons in HSE06, and we haven't checked that the lowest is found. So a formation energy is less sure than usual."], "values": {"formation energy": -2.706}, "magnetic_order": "antiferromagnetic", "vCPU_hours": 2943, "longest_run": "Our DFT code, HSE06 relaxation (56 atoms, 4 k-points, spin-polarised, 6 steps): 5.1 h on 32 vCPUs (Intel Xeon)", "notes_on_the_results": {"notes": ["Its formation energy is from distorted fcc Ce (space group I4/mmm, ferromagnetic in the lowest state that our search found in HSE06), bcc W (space group Im-3m), O₂ molecules and Cl₂ molecules.", "Spin–orbit coupling: no result, so neither the bands nor the formation energy is corrected for it."]}}, {"method": "HSEsol", "program": "Our DFT code and perhaps", "notes": ["Elemental Ce has several states of the f electrons in HSEsol, and we haven't checked that the lowest is found. So a formation energy is less sure than usual."], "values": {"formation energy": -2.753}, "magnetic_order": "antiferromagnetic, undecided", "vCPU_hours": 3184, "longest_run": "Our DFT code, HSEsol relaxation (56 atoms, 4 k-points, spin-polarised, 8 steps): 7.9 h on 32 vCPUs (AMD EPYC)", "notes_on_the_results": {"notes": ["Its formation energy is from fcc Ce (space group Fm-3m, ferromagnetic in the lowest state that our search found in HSEsol), bcc W (space group Im-3m), O₂ molecules and Cl₂ molecules."]}}, {"method": "PBE0", "program": "our DFT code", "notes": ["Elemental Ce has several states of the f electrons in PBE0, and we haven't checked that the lowest is found. So a formation energy is less sure than usual."], "values": {"formation energy": -2.723}, "magnetic_order": "ferromagnetic", "vCPU_hours": 3726, "longest_run": "Our DFT code, PBE0 relaxation (56 atoms, 4 k-points, spin-polarised, 8 steps): 9.5 h on 32 vCPUs (Intel Xeon)", "notes_on_the_results": {"notes": ["Its formation energy is from double hcp Ce (space group P6_3/mmc, ferromagnetic in the lowest state that our search found in PBE0; PBE0 puts this form 16 meV per atom lower than fcc Ce), bcc W (space group Im-3m), O₂ molecules and Cl₂ molecules."]}}]}, "without_a_value": [{"methods": ["HSE06+D3 in our DFT code", "AM05 in VASP", "BEEF-vdW in VASP", "vdW-DF2 in VASP", "rev-vdW-DF2 in VASP", "optB86b-vdW in VASP", "optB88-vdW in VASP", "vdW-DF-cx in VASP", "vdW-DF3-opt2 in VASP", "rVV10 in VASP", "LAK in VASP", "PBEsol in VASP", "PBE in VASP", "revTPSS in VASP", "SCAN in VASP"], "why": "It gave no result. It was stopped before it finished."}, {"methods": ["r²SCANh in our DFT code", "r²SCAN0 in our DFT code"], "why": "It gave no result. The electrons did not reach self-consistency."}, {"methods": ["r²SCAN in ABINIT"], "why": "Our set-up doesn't run it."}, {"methods": ["r²SCAN-L in VASP"], "why": "Our set-up doesn't run it."}, {"methods": ["OFR2 in VASP"], "why": "Our set-up doesn't run it."}], "notes_on_the_results": {"notes": ["The ground states with a U are in r²SCAN+U (U = 1 eV on Ce and 3 eV on W)."], "notes_on_several_methods": [{"methods": ["LDA", "BLYP", "PBE", "PBEsol", "revPBE", "PBE+D3", "revPBE+D3", "MS2", "r²SCAN", "r²SCAN+D3", "r²SCAN+D4", "r²SCAN+rVV10", "r²SCAN+rVV10, corrected for spin–orbit coupling", "r²SCAN+U", "B3LYP", "HSE06", "HSEsol", "PBE0"], "note": "Its relaxed structure has space group P2_1/c."}]}}